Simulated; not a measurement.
{"formula": "Sr2Ag2In", "space_group": "C2/m", "property": "Bader charges", "method": {"name": "r²SCAN, with Bader's analysis of the density", "program": "our DFT code", "known_error": "In our tests on over 100 crystals, our DFT code's and VASP's mean charges of an element differed by 0.01 e in the median, and by about 0.3 e at most, in perchlorates, where our DFT code's match a calculation with all the electrons."}, "notes": ["Sites are numbered by element in the order of the structure's list, and are given only where an element's atoms differ by 0.05 e or more.", "A Bader charge is not an oxidation state: in a salt it's usually smaller, and in an alloy it also counts how the atoms share the space.", "Our own script averages the atoms' charges, and gives any maximum of the density on a bond between two like atoms of a non-metal or metalloid to those atoms.", "Electrons between the atoms, as in an electride, count as an atom's unless the density has a maximum there."], "caution": "The crystal's structure or ground state is in some doubt; see the notes after the results.", "values": {"mean_charges_e": {"Sr": 1.32, "Ag": -1.11, "In": -0.42}, "charges_of_unlike_sites_e": {"Ag1": -0.91, "Ag2": -1.31}, "mean_basin_volumes_Å3": {"Sr": 22.9, "Ag": 35.4, "In": 31.3}}, "structure": {"cell": {"a": 12.369, "b": 4.697, "c": 11.52, "beta": 117.93}, "sites": [["Sr", "4i", -0.0006, 0, 0.17], ["Sr", "4i", 0.1894, 0, 0.6147], ["Ag", "4i", 0.3681, 0, 0.9419], ["Ag", "4i", 0.4883, 0, 0.6158], ["In", "4i", 0.2752, 0, 0.1321]], "relaxed_in": "r²SCAN", "starting_structure": "a calculated one from the Alexandria database"}, "ground_state": {"method": "r²SCAN", "program": "our DFT code", "energy_above_hull_meV_per_atom": 47, "magnetic_order": "none"}, "notes_on_the_results": {"notes": ["The remaining notes are on the crystal's structure and ground state.", "Another structure of this formula, one built by analogy with a form of Li₂Sr₂In, in space group C2/c, lies 46 meV per atom below the crystal."]}, "run_times": {"this_property": ["Our DFT code, r²SCAN single point with Bader charges (10 atoms, 384 k-points): 51 s on 16 vCPUs (Intel Xeon)."]}}